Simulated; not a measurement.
{"formula": "SrPdSn2", "space_group": "R-3m", "property": "optical response and colour of a metal", "method": {"name": "r²SCAN", "program": "dft", "known_error": "In our tests on 21 metals, its reflectance near 633 nm missed the measured one by 4 percentage points in the median, but by 19 to 28 in copper, TiN and AuAl₂, and in an earlier test by 38 in VN."}, "notes": ["The spectrum is that of independent particles, without local fields or spin–orbit coupling. The free electrons' damping isn't calculated, but taken as 0.1 eV. The transitions between bands are smeared by 0.1 eV, and their lifetimes, which would smooth peaks and dips, are left out.", "A reflectance is a flat surface's at normal incidence, and the colour is that of its mirror reflection in daylight. They and ε are means over polarisations. The film is free-standing and has that mean ε, and the sunlight is AM1.5G. The sphere is far smaller than the wavelength, and a value for a range is a mean over photon energy. The dip is the lowest clear local minimum from 390 to 750 nm, and its place is only rough.", "The lowest plasmon is taken as the first energy at which ε₁ rises through zero with an ε₂ under 2, or under 5 if that zero is sharp. The strongest peak of energy loss can lie far higher. Over 8 eV ε₁ often grazes zero, so the plasmon can be many eV wide, and another zero could have counted. Its energy hasn't been tested against measurement."], "structure": {"cell": {"a": 4.524, "c": 18.022}, "sites": [["Sr", "3a", 0, 0, 0], ["Pd", "3b", 0, 0, 0.5], ["Sn", "6c", 0, 0, 0.2152]], "relaxed_in": "r²SCAN", "starting_structure": "a calculated one from the Alexandria database"}, "values": {"unscreened_plasma_energy_of_free_electrons_eV": 4.51, "least_unscreened_plasma_energy_over_polarisations_eV": 3.45, "polarisation_of_plasmon_and_onset": "across c", "lowest_plasmon_eV": 12.0, "interband_onset_eV": null, "reflectance_percent": {"450 nm": 39, "550 nm": 47, "633 nm": 48, "650 nm": 48}, "permittivity_at_633_nm": {"ε1": -0.23, "ε2": 15}, "dip_in_reflectance": {"wavelength_nm": 440, "reflectance_percent": 39}, "interband_ε2": {"0.5 eV": 11, "0.75 eV": 8.6, "1 eV": 8.5, "1.25 eV": 17, "1.5 eV": 18, "2 eV": 14, "3 eV": 10, "5 eV": 5.6}, "plasmonic_quality_−ε1/ε2_at_633_nm": 0.02, "colour_CIELAB": {"L*": 74, "a*": -2, "b*": 7, "C*": 8}, "sunlight_absorbed_by_an_opaque_piece_percent": 51, "daylight_through_a_10_nm_film_percent": 36, "width_of_hyperbolic_range_eV": 0.0, "absorption_of_a_small_sphere_in_water_um2_per_um3": {"400 to 700 nm": 19, "700 to 1350 nm": 7.4}, "mean_interband_ε2_from_800_to_2500_nm": 12}, "ground_state": {"method": "r²SCAN", "program": "dft", "energy_above_hull_meV_per_atom": 22, "magnetic_order": "none"}, "notes_on_the_results": {"notes": ["The free electrons' plasma energy is 4.51 eV (5.0 across c and 3.4 along c). The plasmon is given for light polarised across c, where the crystal conducts best. That polarisation's ε₁ first rises through zero at 1.04 eV, but with an ε₂ of 13 that is too damped to count as a plasmon. The lowest zero that is sharp, or has little loss, is the plasmon at 12.00 eV.", "Up to 8 eV, the mean ε₂ of the transitions between bands has local peaks of 19 at 1.4 eV and 11 at 3.8 eV. For light polarised across c, the ε₂ of the transitions between bands is already over 1 at 0.3 eV, the lowest energy that is looked at, so no onset is given. A clear window, in which it stays under 1 just above the plasmon, is looked for only where the plasmon lies under 5 eV.", "At 633 nm, by axis, ε is −2.5 + 18i across c and 4.4 + 8.7i along c. Depending on the polarisation, it reflects 54% across c and 34% along c, a contrast of 21 points by the unrounded values.", "The absorption of a small sphere of it in water has no strong, clear peak between 0.5 and 5 eV, but rises to 85 μm² per μm³ by 5 eV. The sphere's plasmon needs ε₁ near −3.5 and a small ε₂.", "From 1.50 eV to 2.73 eV, ε₁ is negative for one polarisation and positive for another, and that is the widest of several such stretches. But to count as hyperbolic it has to be larger in size than ε₂ in both, and no such range is 0.05 eV wide. Within that stretch it comes nearest at 2.32 eV, where ε is −4.4 + 12i across c and 6.6 + 7.7i along c.", "The remaining notes are on the crystal's structure and ground state.", "The crystal lies 22 meV per atom above another structure of this formula, one built by analogy with a form of SrNiSn₂, in space group Cmcm."]}, "run_times": {"this_property": ["r²SCAN single point with independent-particle optics (4 atoms, 675 k-points, 69 bands, k·p interpolation between the k-points): 45 s on 4 vCPUs (Intel Xeon)."]}}